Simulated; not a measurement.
{"formula": "BaOs(PO4)2", "space_group": "C2/m", "property": "refractive index and optical absorption", "method": {"name": "r²SCAN by independent particles, moved to HSE06's gap, without excitons, local fields, phonons or spin–orbit coupling", "program": "dft", "known_error": "We have no test on magnets, and in our tests on 54 other crystals with direct gaps over 1.2 eV, it missed the refractive index measured below the gap by 3% on average."}, "notes": ["Spin–orbit coupling, which is left out, may change the gap and this spectrum.", "The onsets share the error of HSE06's gap. In our one test on a magnet of a 4d or 5d metal HSE06's gap was about 2 eV wider than the measured one, and in 44 magnetic insulators of 3d metals it missed by 0.7 eV on average.", "The remaining notes are on the crystal's structure and ground state.", "With spin–orbit coupling a gap in r²SCAN is usually too narrow, so it needn't be nearer the real one than the gap without.", "The magnetic orders were compared without spin–orbit coupling, which is strong on Os, and can change which is lowest.", "r²SCAN can choose the wrong magnetic order, or give one to a crystal that really has none."], "caution": "Some of these results are doubtful; see the notes after them.", "values": {"refractive_index_at_long_wavelengths": 1.83, "electronic_permittivity": 3.36, "refractive_index_at_589_nm": 1.92, "refractive_index_at_589_nm_by_polarisation": {"at 6° from c": 1.88, "at 25° from a": 1.93, "at 22° from b": 1.97}, "birefringence_at_long_wavelengths": 0.033, "birefringence_at_589_nm": 0.088, "abbe_number": null, "onset_of_direct_absorption_at_1_per_μm_eV": 2.28, "onset_above_band_gap_eV": 0.12, "onset_of_direct_absorption_at_10_per_μm_eV": 3.23, "direct_absorption_at_589_nm_per_μm": 0, "efficiency_of_an_ideal_solar_cell_0.5_μm_thick_by_direct_absorption_percent": 9.2}, "structure": {"cell": {"a": 8.129, "b": 5.242, "c": 7.807, "beta": 95.17}, "sites": [["Ba", "2a", 0, 0, 0], ["Os", "2c", 0, 0, 0.5], ["P", "4i", 0.3714, 0, 0.7026], ["O", "4i", 0.2404, 0, 0.5483], ["O", "4i", 0.3118, 0, 0.8804], ["O", "8j", 0.0188, 0.2585, 0.3122]], "relaxed_in": "r²SCAN", "starting_structure": "a calculated one, made by putting other elements into a structure from the Materials Project or the Crystallography Open Database and relaxing it with the learned potential PET-OMat"}, "ground_state": {"method": "r²SCAN", "program": "dft", "energy_above_hull_meV_per_atom": 4, "magnetic_order": "antiferromagnetic"}, "notes_on_the_results": {"notes": ["Every transition is moved up by 1.40 eV, which makes the least direct gap 2.18 eV, as in HSE06. The band gap in HSE06 is 2.16 eV, and without phonons nothing is absorbed between the two.", "The transition across r²SCAN's least direct gap is forbidden or nearly so: its Kane energy 2|p|²/m is under 0.01 eV. No transition at that point up to 3.0 eV higher has a mean Kane energy of 1 eV.", "The polarisations' onsets lie close together: their spread, from where one reaches 1 per μm to where all do, is 0.06 eV.", "Up to 9 eV, the mean ε₂, smoothed by 0.1 eV, has 6 peaks, of which the lowest in energy and the most prominent are 0.44 at 2.4 eV, 1.3 at 3.3 eV, 2.5 at 5.0 eV and 1.9 at 8.1 eV.", "The mean index doesn't rise from 656 nm to 486, where it is 1.89 and 1.88, so it has no Abbe number.", "Sunlight (AM1.5G) offers 11.4 mA/cm² above the band gap of 2.16 eV, of which a film 500 nm thick on a mirror, with no reflection at its front, absorbs 5.4. With only the radiative loss of a perfect absorber with that gap, a film's efficiency would be 9.2%. That is as uncertain as the absorption near the edge.", "The shift exceeds the gap that it corrects, so the strength of the absorption near the edge is uncertain. Where that absorption is strong, the index is uncertain too, even at long wavelengths. In a magnet one shift for all transitions is crude, and those within an ion's own shell, which colour many such crystals, are missing. Its magnetic order, with its orbitals, has less symmetry than the given structure, and so adds to any difference between polarisations. Domains, or warmth, would average that part out. If p, d or f levels of Os form a band edge, spin–orbit coupling mixes them, which can brighten a weak or forbidden transition, though not one that parity forbids.", "The remaining notes are on the crystal's structure and ground state.", "Without a U, the gap in r²SCAN of a compound with moments on an open d shell can be several times too narrow.", "By the formula's charges, its Os has four 5d electrons, and in an octahedron spin–orbit coupling usually leaves such an ion with no moment (J = 0). So the real crystal may well have no moments on Os, and no order of them. In our tests K₂OsBr₆ and Ba₂YIrO₆ kept their moments even with the coupling, though both are really non-magnetic (Warzanowski et al., doi:10.1103/PhysRevB.108.125120, 2023; and Hammerath et al., arXiv:1707.06027, 2017)."]}, "run_times": {"this_property": ["HSE06 single point with band energies (24 atoms, 30 k-points, bands at 7 k-points, spin-polarised): 97 s on 16 vCPUs (Intel Xeon).", "r²SCAN single point with independent-particle optics (24 atoms, 128 k-points, 176 bands, k·p interpolation between the k-points, spin-polarised): 4.1 min on 16 vCPUs (Intel Xeon).", "r²SCAN single point with independent-particle optics (24 atoms, 128 k-points, 1 k-point for the optics, 51 empty bands, spin-polarised): 45 s on 16 vCPUs (Intel Xeon).", "Together these used 1.7 vCPU-hours."]}}